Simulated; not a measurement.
{"formula": "Sr2InRuO6", "space_group": "P2_1/c", "property": "magnetic ground state among collinear orders", "method": {"name": "r²SCAN", "program": "dft", "known_error": "On insulators without a U in our tests, it told rightly whether a magnet has a net moment or is an antiferromagnet in 124 of 135, missed measured ordered moments by 0.4 μB on average, and gave an order to 9 of 22 that really have none. Its competing phases and elements may have used one too. Put on one zero, their energies agreed within 0.13 meV per atom in nine of ten, but about one magnetic run in fifty ended in another state."}, "notes": ["The moments are spins alone, and a site's is that within a sphere whose radius is about 0.4 of its atom's shortest bond. That holds only a third to three quarters of a 4d or 5d ion's spin.", "A label such as O1 counts that element's sites, in the structure's order."], "caution": "Some of these results are doubtful; see the notes after them.", "structure": {"cell": {"a": 5.689, "b": 5.7, "c": 9.83, "beta": 125.15}, "sites": [["Sr", "4e", 0.2563, 0.0308, 0.7503], ["In", "2a", 0, 0, 0], ["Ru", "2d", 0.5, 0, 0.5], ["O", "4e", 0.1938, 0.0133, 0.262], ["O", "4e", 0.2639, 0.7054, 0.0352], ["O", "4e", 0.3333, 0.2274, 0.0365]], "relaxed_in": "r²SCAN", "starting_structure": "a calculated one from the Alexandria database"}, "values": {"magnetic_order": "antiferromagnetic", "kind_of_order_is_decided_in_this_method": true, "net_moment_μB_per_formula_unit": 0.0, "site_moments_μB": {"Ru": [1.59, -1.59], "O1": [0.12, -0.12], "O2": [0.11, -0.11], "O3": [0.11, -0.11]}, "list_of_orders": [{"order": "the ground state's order (spins opposed in 2/3 of the Ru–Ru pairs at 5.69 Å)", "energy_meV_per_magnetic_atom": -15.1}, {"order": "spins opposed in half of the Ru–Ru pairs at 5.69 Å", "energy_meV_per_magnetic_atom": -13.3}, {"order": "spins opposed in 1/3 of the Ru–Ru pairs at 5.69 Å", "energy_meV_per_magnetic_atom": -7.0}, {"order": "parallel spins", "energy_meV_per_magnetic_atom": 0}]}, "ground_state": {"method": "r²SCAN", "program": "dft", "energy_above_hull_meV_per_atom": 0}, "notes_on_the_results": {"notes": ["By their coarse meshes of k-points, the list's energies can be several meV off.", "Spins are opposed in 2/3 of the Ru–Ru pairs at 5.69 Å and in none at 8.04 Å. The spins form alternating (1 1 −1) layers, 4.0 Å apart.", "This is the lowest state found from nine collinear starts. The list's distances and energies, per Ru, are from rougher runs with fewer k-points, on the structure relaxed from parallel spins. With the full k-points, and relaxed only where that promised a gain, this state lies 14.7 meV per Ru below parallel spins. Relaxing this order promised next to no gain, so its structure is the one to which the parallel start relaxed. The list leaves out the state without moments, which lies at +1104.", "Without a U, the gap in r²SCAN of a compound with moments on an open d shell can be several times too narrow.", "The ground state leaves out spin–orbit coupling, which is strong on Ru, and can change or remove the moments, and with them the order and any gap."]}}